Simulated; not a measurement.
{"what": "The passage of one Fe atom through monolayer 1H-WSe₂ with one W vacancy.", "series": ["Metals through monolayer 1H-WSe₂ with one W vacancy (the metal changes)", "Fe through openings in monolayer 1H-WSe₂ (the opening changes)", "Fe through sheets with one metal vacancy (the sheet changes)"], "method": "Plane-wave PAW DFT in our DFT code, with a smooth cutoff about 510 eV, Gaussian smearing of 0.01 eV, a dipole correction and a search for lower electronic states at each minimum and top. Structures, and every value that names no other method, are from r²SCAN+rVV10 on Γ alone, at its own lattice constant. The values of HSE06+rVV10, rev-vdW-DF2, RPBE are single points at those structures, and not their own minima or saddles. HSE06's rVV10 has our DFT code's own fitted damping. RPBE has no dispersion. Each value under energies includes the change that r²SCAN+rVV10 gave on a Γ-centred 3×3 k-mesh. The periodic cell is neutral, with one guest, and the sheet free-standing, with no substrate, metal film or field. Energies are static, with no zero-point or thermal terms, and with collinear spin and no spin–orbit coupling.", "search": "The learned potential PET-MAD-S 1.6 proposed the structures: it dropped the atom on up to ten spots of each face (or of one, where they're alike) and put it at 16 random places in the sheet, all within 2.5 Å of the defect's middle. The minima and tops given here were then relaxed in r²SCAN+rVV10, with every atom free and the cell fixed, the tops by a climbing elastic band. The atom was also dropped into the widest channel in r²SCAN+rVV10 itself. The path is the lowest over all those hops, which may be joined through copies by symmetry. Hops that looked far lower than the highest weren't climbed. No path was tried on which the atom stays behind in place of one of the sheet's, so a lower route may exist. The landings and the path were chosen on the coarser k-mesh. In choosing the deepest minimum, two more within 0.15 eV of the lowest were also compared on the finer one.", "lab_check": "The barriers are unchecked, as we found no measured one for a metal's passage through a known opening. Against related measurements, mostly on supported sheets or bulk crystals, r²SCAN+rVV10 missed two of our marks. Taking a top under the free atom's energy plus 0.3 eV as passable, it gave 4 of 5 reported outcomes (3 of them inferred with DFT's help), but not the only one that was blocked, Au at bilayer silica. For K on graphene it gave a binding 46% (0.46 eV) stronger, and a height just over 7% lower, than those on graphite, against marks of 25% and 7%. It met our marks on 6 bond lengths in graphene's holes (1.2% off on average; 4 are EXAFS fits of N-doped carbon powders) and on adatoms' sites and magnetism (5 of 6 right, but not Co's site).", "known_errors": "The search can miss a lower path or minimum. A second one, with other random starts and twice the effort, moved 5 of 58 random cases' barriers by over 0.1 eV: one down by 0.4 eV (53%), and four up by 8 to 14%. Another learned potential led DFT to a barrier over 0.1 eV lower in 2 of 27 (by 4 to 5%), and to such a deeper minimum in 1 of 28 (by 7% of its binding). Cells about twice as large moved 10 barriers by 0.05 eV on average (1.5% of their mean, but 45% of the smallest), and their binding energies by up to 7%, though the cases that depend most on the k-mesh weren't among them. In 4 cases VASP, on the same structures, differed by up to 0.02 eV in the barrier (at most 8%) and up to 0.13 eV in the binding energy (29% of that one).", "definitions": "A minimum counts if the guest has pulled none of the sheet's atoms from its place and lies within 3.3 Å of the defect's axis, or else only where no other was found. A landing is the lowest such one that an atom dropped from that side relaxed into, which can lie within the sheet, or at which the proposed paths stopped at over 2.2 Å from the middle on that side, if the way from there has the same top. A barrier is the path's top over that landing, so it leaves out the energy to get away again afterwards. The binding energy is the free atom's and the empty sheet's, less that of the deepest minimum that counts, which needn't lie on the path. A height is over the sheet's middle plane, as that lies about the atom. The solid metal is bcc Fe.", "empty_sheet": {"cell": "W26Se54", "unstrained_lattice_constant_A": 3.299, "faces_are_alike": false, "widest_straight_channel_radius_to_the_nuclei_A": 1.87, "cell_moment_muB": {"r²SCAN+rVV10": 0.0, "HSE06+rVV10": 0.0, "rev-vdW-DF2": 0.0, "RPBE": 0.0}, "highest_filled_and_lowest_empty_level_from_the_upper_vacuum_eV": {"r²SCAN+rVV10": [-5.15, -4.73], "HSE06+rVV10": [-5.41, -4.64]}, "about": "This is the lowest form that was found from starts near the plain cut. One whose atoms have hopped to other sites could be lower.", "largest_move_as_the_opening_relaxed_A": 0.28}, "free_atom_moment_muB": {"r²SCAN+rVV10": 4.0, "HSE06+rVV10": 4.0, "rev-vdW-DF2": 4.0, "RPBE": 4.0}, "outcome": "From above the atom relaxes as far as it does from below, so no barrier was found on the way in. What holds it back is the depth of its minimum. In r²SCAN+rVV10 the opening holds the atom 6.5 eV more tightly than the perfect sheet does, so getting away costs more than passing.", "energies": {"barrier_from_above_eV": {"r²SCAN+rVV10": 0.0}, "barrier_from_below_eV": {"r²SCAN+rVV10": 0.0}, "binding_energy_eV": {"r²SCAN+rVV10": 7.77, "HSE06+rVV10": 7.39, "rev-vdW-DF2": 7.56, "RPBE": 6.79}, "deepest_minimum_over_the_solid_metal_eV": {"r²SCAN+rVV10": -2.88}, "deepest_minimum_over_an_adatom_on_the_perfect_sheet_eV": {"r²SCAN+rVV10": -6.48, "HSE06+rVV10": -7.05, "rev-vdW-DF2": -6.03, "RPBE": -5.96}}, "agreement": {"binding_energy": "The 4 functionals span 0.98 eV (13% of r²SCAN+rVV10's value), and agree on the sign."}, "landing_from_above": {"height_A": -0.0, "nearest_neighbours_A": {"Se": [2.42, 2.42, 2.42, 2.42, 2.64, 2.64]}, "guest_hirshfeld_moment_muB": 2.42, "guest_bader_charge_e": 0.8, "largest_move_of_a_sheet_atom_A": 0.37, "cell_moment_muB": {"r²SCAN+rVV10": 2.0, "HSE06+rVV10": 2.0, "rev-vdW-DF2": 2.0, "RPBE": 2.0}, "highest_filled_and_lowest_empty_level_from_the_upper_vacuum_eV": {"r²SCAN+rVV10": [-4.89, -4.51], "HSE06+rVV10": [-5.17, -4.55]}}, "landing_from_below": {"height_A": -0.0, "nearest_neighbours_A": {"Se": [2.55, 2.55, 2.55, 2.55, 2.55, 2.55]}, "guest_hirshfeld_moment_muB": 3.18, "guest_bader_charge_e": 0.94, "largest_move_of_a_sheet_atom_A": 0.29, "cell_moment_muB": {"r²SCAN+rVV10": 2.0, "HSE06+rVV10": 2.0, "rev-vdW-DF2": 2.0, "RPBE": 2.0}, "highest_filled_and_lowest_empty_level_from_the_upper_vacuum_eV": {"r²SCAN+rVV10": [-4.97, -4.52], "HSE06+rVV10": [-5.47, -4.42]}}, "structures": {"about": "Cartesian positions in Å, from r²SCAN+rVV10, of the guest and of 24 of the sheet's atoms about its way.", "cell": [[14.846, 8.572, 0.0], [-14.846, 8.572, 0.0], [0.0, 0.0, 17.0]], "empty": ["W 3.34 -0.06 0.00", "Se -3.28 1.87 1.69", "Se -3.23 1.89 -1.60", "Se 1.62 -0.92 1.52", "Se 1.77 -1.02 -1.77", "W -1.61 2.90 0.11", "Se 0.00 2.09 1.87", "Se 0.00 1.78 -1.42", "Se -1.66 4.84 1.73", "Se -1.64 4.77 -1.61", "W 1.61 2.90 0.11", "Se 3.28 1.87 1.69", "Se 3.23 1.90 -1.60", "Se 1.64 4.77 -1.61", "W -1.73 -2.85 -0.11", "Se 0.00 -3.72 1.54", "Se 0.00 -3.79 -1.74", "W 1.73 -2.85 -0.12", "Se -3.31 -3.81 1.62", "Se -4.99 -0.98 1.66", "Se -4.99 -0.96 -1.69", "W -3.34 -0.06 0.00", "Se -1.63 -0.92 1.52", "Se -1.76 -1.02 -1.76"], "landing_from_above": ["Fe -0.21 0.03 0.00", "W 3.35 0.04 0.00", "Se -3.29 1.90 1.66", "Se -3.29 1.90 -1.66", "Se 1.64 -0.92 1.62", "Se 1.64 -0.92 -1.62", "W -1.64 2.89 0.00", "Se 0.01 1.84 1.60", "Se 0.01 1.84 -1.60", "Se -1.64 4.76 1.68", "Se -1.64 4.77 -1.68", "W 1.71 2.86 0.00", "Se 3.33 1.91 1.68", "Se 3.33 1.91 -1.68", "Se 1.65 4.76 -1.67", "W -1.70 -2.87 0.00", "Se 0.00 -3.78 1.65", "Se 0.00 -3.78 -1.65", "W 1.69 -2.84 0.00", "Se -3.33 -3.82 1.67", "Se -4.99 -0.97 1.68", "Se -4.99 -0.97 -1.68", "W -3.36 -0.03 0.00", "Se -1.69 -0.95 1.63", "Se -1.69 -0.95 -1.64"], "landing_from_below": ["Fe 0.00 0.00 0.00", "W 3.34 -0.03 0.00", "Se -3.28 1.90 1.65", "Se -3.28 1.90 -1.65", "Se 1.68 -0.97 1.65", "Se 1.68 -0.97 -1.66", "W -1.64 2.90 0.00", "Se 0.00 1.94 1.65", "Se 0.00 1.94 -1.66", "Se -1.65 4.79 1.67", "Se -1.65 4.79 -1.67", "W 1.64 2.90 0.00", "Se 3.28 1.90 1.65", "Se 3.28 1.90 -1.65", "Se 1.65 4.79 -1.67", "W -1.69 -2.87 0.00", "Se 0.00 -3.79 1.65", "Se 0.00 -3.79 -1.65", "W 1.69 -2.87 0.00", "Se -3.32 -3.83 1.67", "Se -4.97 -0.96 1.67", "Se -4.97 -0.96 -1.67", "W -3.34 -0.03 0.00", "Se -1.68 -0.97 1.65", "Se -1.68 -0.97 -1.66"]}, "run_times": ["relaxation with r²SCAN+rVV10 in our DFT code (3 atoms): 8 s on 8 vCPUs (AMD EPYC).", "starting structures, relaxed by the learned potential PET-MAD-S 1.6 (80 atoms): 45 s on 4 vCPUs (AMD EPYC).", "r²SCAN+rVV10 relaxations in our DFT code, with searches for lower electronic states, 27 runs (80 to 81 atoms): 159 to 1,409 s each on 16 vCPUs (AMD EPYC).", "a search for resting places and paths, by the learned potential PET-MAD-S 1.6 (81 atoms): 127 s on 8 vCPUs (Intel Xeon).", "single points in our DFT code, with searches for lower electronic states, by r²SCAN+rVV10, rev-vdW-DF2, RPBE, 6 runs (1 to 81 atoms): 396 to 3,266 s each on 16 vCPUs (AMD EPYC, Intel Xeon, Intel Xeon 6975P-C).", "HSE06+rVV10 single point in our DFT code, started from r²SCAN+rVV10's, with searches for lower electronic states, 4 runs (1 to 81 atoms): 28 to 58 s each on one H200.", "r²SCAN+rVV10 relaxation of the solid metal in our DFT code (1 atoms): 9 s on 8 vCPUs (AMD EPYC)."]}